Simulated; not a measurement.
{"series": "CHF2* → CF2* + H*, on the clean faces of conductors", "what_changes": "the face", "about": "These values are gathered from the members' own records, and the series may have further members that aren't given here. A pair of members is compared in the methods that have both. The methods disagree on it if two put it in opposite orders, each by more than any stated margin, and it's otherwise too close to tell if one is within that margin. Signs are counted likewise. A percentage is null where the mean size is within the margin. Agreement between methods doesn't show that they're right.", "quantities": [{"quantity": "the reaction's energy, in eV", "methods_and_checks": ["Plane-wave PAW DFT. rev-vdW-DF2 made the structures and vibrations, from starts that learned potentials proposed, and r²SCAN+rVV10, optB88-vdW and RPBE are single points on those structures. optB88-vdW is close kin to rev-vdW-DF2, so their agreement shows little, and RPBE has no dispersion, so it binds large fragments too weakly. A star marks what is adsorbed. Each fragment is alone in its cell on a clean face, where a film that grows is crowded and rough. Energies are electronic, with no zero-point energy unless they say so. Against 9 binding energies of H, O and small molecules on Ru, Rh and Ir, derived from measurements, the mean absolute error was 0.33 eV (29% of the mean size) in rev-vdW-DF2, 0.49 (43%) in r²SCAN+rVV10, 0.33 (29%) in optB88-vdW and 0.29 (25%) in RPBE. In rev-vdW-DF2, all of them were too strong. RPBE's error is mostly that of NH₃ and two alkanes, which it binds too weakly or not at all. In rev-vdW-DF2, 7 differences between them of over 0.2 eV (0.61 on average) were 25% off, and 100% had the right sign. So rev-vdW-DF2 missed our pass mark (0.2 eV and 25%, with differences under 50% off and 85% right in sign). Trends between faces are barely tested. No measured case had a halogen, a precursor or a large ligand, or was on Mo or a compound."], "members": [{"member": "Ir(211)", "rev-vdW-DF2": -0.78, "r²SCAN+rVV10": -0.86, "optB88-vdW": -0.69, "RPBE": -0.71}, {"member": "Rh(100)", "rev-vdW-DF2": -0.55, "r²SCAN+rVV10": -0.65, "optB88-vdW": -0.47, "RPBE": -0.43}, {"member": "Rh(111)", "rev-vdW-DF2": -0.39, "r²SCAN+rVV10": -0.49, "optB88-vdW": -0.27, "RPBE": -0.23}], "agreement": {"margin": 0.05, "all methods but RPBE": {"on_each_member's_sign": {"agree": 3, "disagree": 0}, "on_each_pair's_order": {"agree": 3, "disagree": 0}}, "all methods": {"on_each_member's_sign": {"agree": 3, "disagree": 0}, "on_each_pair's_order": {"agree": 3, "disagree": 0}}, "r²SCAN+rVV10 against rev-vdW-DF2": {"on_each_member's_sign": {"agree": 3, "disagree": 0}, "on_each_pair's_order": {"agree": 3, "disagree": 0}, "mean_difference": -0.0933, "mean_absolute_difference_as_percent_of_the_mean_size": 16.3, "mean_absolute_difference_in_changes_between_members_as_percent_of_their_mean_size": 5.1}, "optB88-vdW against rev-vdW-DF2": {"on_each_member's_sign": {"agree": 3, "disagree": 0}, "on_each_pair's_order": {"agree": 3, "disagree": 0}, "mean_difference": 0.0967, "mean_absolute_difference_as_percent_of_the_mean_size": 16.9, "mean_absolute_difference_in_changes_between_members_as_percent_of_their_mean_size": 10.3}, "RPBE against rev-vdW-DF2": {"on_each_member's_sign": {"agree": 3, "disagree": 0}, "on_each_pair's_order": {"agree": 3, "disagree": 0}, "mean_difference": 0.117, "mean_absolute_difference_as_percent_of_the_mean_size": 20.3, "mean_absolute_difference_in_changes_between_members_as_percent_of_their_mean_size": 23.1}}}, {"quantity": "the barrier, as the rise from the reactants to the highest of them, the top and the products, in eV", "methods_and_checks": ["Plane-wave PAW DFT. rev-vdW-DF2 made the structures and vibrations, from starts that learned potentials proposed, and r²SCAN+rVV10, optB88-vdW and RPBE are single points on those structures. optB88-vdW is close kin to rev-vdW-DF2, so their agreement shows little, and RPBE has no dispersion, so it binds large fragments too weakly. A star marks what is adsorbed. Each fragment is alone in its cell on a clean face, where a film that grows is crowded and rough. Energies are electronic, with no zero-point energy unless they say so. Against 15 barriers of small molecules on Ru, Rh, Ir and NiAl, derived from measurements (three are those of functionals that match molecular beams, one of them RPBE), the mean absolute error was 0.41 eV (46% of the mean size) in rev-vdW-DF2, 0.50 (55%) in r²SCAN+rVV10, 0.35 (39%) in optB88-vdW and 0.16 (18%) in RPBE. On average rev-vdW-DF2 put the 7 from the gas 0.56 eV (77%) too low, the 5 splittings on the surface 0.29 eV (31%) too low and the 3 recombinations 0.28 eV (22%) too high. In rev-vdW-DF2, 29 differences between them of over 0.2 eV (0.87 on average) were 58% off, and 86% had the right sign. So rev-vdW-DF2 missed our pass mark (0.2 eV and 25%, with differences under 50% off and 85% right in sign). RPBE met it. Trends between faces are barely tested. No measured case had a halogen, a precursor or a large ligand, or was on Mo or a silicide."], "members": [{"member": "Ir(211)", "note": "The saddle's mode hardly changes the reacting C–H distance, so it's mainly another motion, such as a turn, a slide or an approach to the slab.", "rev-vdW-DF2": 0.21, "r²SCAN+rVV10": 0.25, "optB88-vdW": 0.24, "RPBE": 0.19}, {"member": "Rh(100)", "rev-vdW-DF2": 0.21, "r²SCAN+rVV10": 0.17, "optB88-vdW": 0.29, "RPBE": 0.3}, {"member": "Rh(111)", "rev-vdW-DF2": 0.35, "r²SCAN+rVV10": 0.29, "optB88-vdW": 0.46, "RPBE": 0.48}], "agreement": {"margin": 0.05, "all methods but RPBE": {"on_each_member's_sign": {"agree": 3, "disagree": 0}, "on_each_pair's_order": {"agree": 1, "disagree": 0, "too_close_to_tell": 2}}, "all methods": {"on_each_member's_sign": {"agree": 3, "disagree": 0}, "on_each_pair's_order": {"agree": 1, "disagree": 1, "too_close_to_tell": 1}}, "r²SCAN+rVV10 against rev-vdW-DF2": {"on_each_member's_sign": {"agree": 3, "disagree": 0}, "on_each_pair's_order": {"agree": 1, "disagree": 0, "too_close_to_tell": 2}, "mean_difference": -0.02, "mean_absolute_difference_as_percent_of_the_mean_size": 18.2, "mean_absolute_difference_in_changes_between_members_as_percent_of_their_mean_size": 71.4}, "optB88-vdW against rev-vdW-DF2": {"on_each_member's_sign": {"agree": 3, "disagree": 0}, "on_each_pair's_order": {"agree": 2, "disagree": 0, "too_close_to_tell": 1}, "mean_difference": 0.0733, "mean_absolute_difference_as_percent_of_the_mean_size": 28.6, "mean_absolute_difference_in_changes_between_members_as_percent_of_their_mean_size": 57.1}, "RPBE against rev-vdW-DF2": {"on_each_member's_sign": {"agree": 3, "disagree": 0}, "on_each_pair's_order": {"agree": 2, "disagree": 0, "too_close_to_tell": 1}, "mean_difference": 0.0667, "mean_absolute_difference_as_percent_of_the_mean_size": 31.2, "mean_absolute_difference_in_changes_between_members_as_percent_of_their_mean_size": 107.1}}}]}